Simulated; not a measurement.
{"material": "amorphous Ga₇₄In₁₆Zn₁₀ oxide", "family": "amorphous oxide semiconductors", "design": {"base": "Ga", "second": "In", "second_percent": 16, "third": "Zn", "third_percent": 10, "fourth": null, "fourth_percent": 0}, "nominal_atomic_percent": {"Ga": 30.2, "In": 6.53, "O": 59.18, "Zn": 4.08}, "method": "One cell of this glass, which learned potentials quenched from the melt and DFT then relaxed. One cell's values scatter about the glass's. Springs kept the hot anions from pairing. So fast a quench leaves more disorder than a real glass has, and the composition may really crystallise or unmix. VASP then calculated the cells in r²SCAN+rVV10 at one k-point, without spin. A cell counts as relaxed if no force is over 0.15 eV/Å. A learned potential proposes how the ions follow a strain or a field, and directions in which it slides are pinned. That can leave one cell's modulus a fifth too high. The moduli are Voigt's averages, an upper bound. Neighbours are counted within 1.32 times the cation's usual distance to its three nearest anions, and their means are over the cations. The mean bond length averages each kind of bond's median. The formation energy is from the elements' crystals and molecules, whose runs had their own cutoff and k-meshes, with no correction. The electrons' responses are plain r²SCAN's. The spectrum is of independent electrons on a finer mesh, with the empty bands raised by HSE06's shift. Tauc's line is fitted where α is 30,000 to 200,000 per cm, and no gap is given where it ends well below the cells' lowest transitions. The index is at 633 nm, from ε∞ in a finite field, with that spectrum's dispersion.", "check_against_measurements": {"summary": "Against measurements on dense films and bulk glasses of oxides and oxynitrides, this method's mean error, and its root-mean-square error in a change, were: density 1% low and 5% (45 cases); Young's modulus 18% low and 21% (29 cases); index 1% high and 3% (34 cases); dielectric constant κ 3% low and 37% (76 cases); Tauc gap 13% low and 23% (31 cases, and 1 with no value). Over amorphous materials of all sorts, they were 1% high and 2% for 50 bond lengths, and 1% high and 13% for 53 coordination numbers. No formation energy or thermal conductivity was compared.", "properties": {"density": {"bar": "met", "least_change_taken_as_resolved": "12%"}, "Young's modulus": {"bar": "missed, with an error in a change of 21% (23% among films), against a bar of 11% and 64% for predicting no change", "least_change_taken_as_resolved": "26%"}, "refractive index": {"bar": "missed, with an error in a change of 4.1% among films, against a bar of 3.5% and 19% for predicting no change", "least_change_taken_as_resolved": "7%"}, "dielectric constant κ": {"bar": "missed, with an error in a change of 37% (45% among films), against a bar of 15% and 90% for predicting no change", "least_change_taken_as_resolved": "57%"}, "mean bond length": {"bar": "missed, with an error in a change of 2.7% among films, against a bar of 2% and 22% for predicting no change", "least_change_taken_as_resolved": "4%"}, "mean coordination number": {"bar": "missed, with an error in a change of 13% (15% among films), against a bar of 10% and 69% for predicting no change", "least_change_taken_as_resolved": "17%"}}}, "atoms_in_the_cell": {"Ga": 31, "In": 7, "O": 61, "Zn": 4}, "density_g_per_cm3": 5.769, "youngs_modulus_gpa": 109.642, "mean_coordination": 4.81, "mean_bond_length_angstrom": 1.959, "formation_energy_ev_per_atom": -1.943, "static_dielectric_constant": 12.664, "refractive_index": 1.969, "bulk_modulus_gpa": 103.217, "shear_modulus_gpa": 41.438, "electronic_dielectric_constant": 3.741, "hse06_gap_between_levels_at_gamma_ev": 3.041, "failures": [], "structure_from_the_learned_potential": {"cubic_cell_side_angstrom": 10.686, "positions_angstrom": {"Ga": [[10.186, 7.68, 2.579], [8.494, 9.142, 8.096], [1.697, 6.164, 4.544], [1.241, 3.089, 5.055], [5.94, 0.852, 9.993], [9.223, 4.898, 0.775], [4.14, 6.126, 10.51], [1.522, 5.913, 1.396], [1.641, 5.757, 8.64], [2.359, 0.311, 3.897], [10.669, 7.869, 6.718], [9.112, 5.825, 8.347], [7.022, 6.755, 5.031], [4.308, 0.99, 7.617], [3.885, 4.788, 6.241], [0.942, 3.144, 0.281], [0.318, 8.525, 9.999], [8.854, 9.354, 4.379], [3.527, 9.421, 9.923], [7.088, 4.402, 6.491], [8.26, 1.983, 4.664], [8.178, 9.68, 0.874], [4.374, 5.583, 3.098], [5.038, 0.249, 1.955], [3.885, 3.319, 1.539], [8.177, 1.421, 7.698], [7.135, 2.469, 1.951], [2.842, 8.726, 5.674], [9.448, 4.804, 3.885], [0.009, 3.255, 8.205], [9.241, 1.693, 10.371]], "In": [[10.268, 0.888, 2.667], [5.85, 8.081, 2.151], [5.358, 7.43, 7.979], [6.388, 3.947, 9.747], [4.826, 2.471, 4.54], [5.559, 9.744, 5.136], [0.878, 0.524, 7.259]], "O": [[7.523, 1.75, 9.468], [3.978, 7.751, 9.495], [9.012, 6.163, 10.136], [1.547, 3.643, 9.235], [6.399, 10.175, 0.504], [3.002, 3.303, 5.459], [7.328, 8.578, 5.071], [3.867, 1.162, 3.167], [7.555, 3.951, 0.919], [1.164, 1.798, 3.775], [9.313, 9.475, 9.972], [9.914, 1.464, 8.52], [5.86, 6.008, 9.674], [3.549, 9.121, 4.009], [2.598, 1.327, 8.098], [0.195, 1.432, 0.657], [1.703, 9.807, 9.933], [10.256, 9.598, 7.221], [9.269, 5.986, 2.49], [7.609, 10.503, 7.191], [0.387, 7.581, 0.898], [3.509, 5.918, 4.762], [10.025, 7.962, 4.538], [7.783, 4.505, 8.192], [5.427, 3.768, 6.079], [1.989, 10.387, 5.656], [3.73, 9.841, 1.087], [2.641, 2.264, 0.634], [3.282, 5.499, 7.786], [5.084, 3.842, 2.888], [4.423, 4.205, 10.652], [5.129, 2.325, 8.803], [5.514, 1.856, 1.014], [4.423, 8.717, 6.588], [0.008, 5.065, 7.757], [6.727, 1.877, 3.661], [4.737, 10.48, 9.003], [9.164, 3.037, 3.433], [4.202, 6.932, 1.604], [1.446, 7.06, 2.963], [6.047, 9.902, 3.109], [9.307, 9.438, 2.447], [8.148, 5.259, 5.145], [0.336, 2.463, 6.519], [0.752, 7.454, 8.53], [8.976, 7.337, 7.284], [7.963, 2.631, 6.332], [5.936, 6.572, 3.572], [9.773, 3.471, 10.068], [2.807, 4.779, 2.263], [2.272, 5.944, 10.402], [0.499, 4.78, 4.633], [8.43, 1.117, 1.341], [6.994, 8.374, 8.815], [1.372, 10.199, 2.509], [1.6, 7.388, 5.95], [4.986, 0.859, 5.947], [9.25, 0.44, 4.544], [7.633, 7.908, 1.237], [0.308, 4.493, 1.359], [6.114, 6.18, 6.52]], "Zn": [[3.311, 2.878, 9.364], [7.342, 7.154, 10.229], [1.922, 0.381, 0.782], [2.637, 8.588, 2.339]]}}, "structure_relaxed_by_dft": {"cubic_cell_side_angstrom": 10.655, "positions_angstrom": {"Ga": [[10.209, 7.645, 2.535], [8.461, 9.076, 8.025], [1.724, 6.153, 4.6], [1.251, 3.056, 5.053], [5.855, 0.857, 10.006], [9.187, 4.891, 0.757], [4.135, 6.121, 10.505], [1.66, 5.674, 1.513], [1.621, 5.725, 8.662], [2.32, 0.268, 3.827], [0.036, 7.843, 6.684], [9.089, 5.834, 8.342], [7.049, 6.708, 5.036], [4.259, 1.097, 7.609], [3.903, 4.766, 6.251], [0.906, 3.111, 0.233], [0.291, 8.588, 9.938], [8.985, 9.311, 4.37], [3.482, 9.422, 9.83], [7.094, 4.38, 6.498], [8.273, 1.976, 4.66], [8.091, 9.668, 0.921], [4.437, 5.483, 3.102], [4.973, 0.196, 2.0], [3.936, 3.15, 1.561], [8.135, 1.367, 7.655], [7.055, 2.533, 2.037], [2.947, 8.749, 5.537], [9.458, 4.799, 3.856], [10.613, 3.255, 8.141], [9.156, 1.667, 10.327]], "In": [[10.213, 0.938, 2.622], [5.745, 8.071, 2.295], [5.292, 7.388, 7.942], [6.351, 3.963, 9.732], [4.806, 2.449, 4.531], [5.976, 9.879, 5.445], [0.917, 0.498, 7.306]], "O": [[7.468, 1.626, 9.407], [3.89, 7.725, 9.436], [9.022, 6.228, 10.137], [1.497, 3.707, 9.186], [6.282, 10.147, 0.581], [3.011, 3.282, 5.472], [7.464, 8.498, 5.015], [3.791, 1.256, 3.077], [7.529, 3.934, 0.897], [1.141, 1.804, 3.75], [9.216, 9.47, 9.935], [9.853, 1.425, 8.483], [5.84, 6.017, 9.638], [3.257, 9.095, 3.764], [2.568, 1.461, 8.102], [0.145, 1.423, 0.596], [1.661, 9.892, 9.689], [10.208, 9.574, 7.188], [9.248, 5.991, 2.452], [7.548, 10.433, 7.0], [0.592, 7.86, 0.945], [3.552, 5.884, 4.756], [10.162, 7.925, 4.543], [7.777, 4.486, 8.212], [5.436, 3.732, 6.079], [2.052, 10.4, 5.676], [3.625, 9.841, 1.017], [2.611, 2.256, 0.556], [3.298, 5.458, 7.82], [5.241, 3.771, 2.859], [4.414, 4.196, 0.015], [5.115, 2.374, 8.804], [5.464, 1.849, 1.038], [4.555, 8.661, 6.416], [10.642, 5.071, 7.689], [6.709, 1.773, 3.717], [4.719, 10.466, 8.919], [9.069, 3.044, 3.352], [4.195, 6.823, 1.637], [1.406, 6.865, 2.941], [5.889, 9.864, 3.285], [9.265, 9.37, 2.455], [8.177, 5.214, 5.146], [0.317, 2.421, 6.495], [0.722, 7.42, 8.535], [8.953, 7.319, 7.238], [7.969, 2.62, 6.331], [5.984, 6.477, 3.575], [9.703, 3.465, 10.009], [2.878, 4.557, 2.378], [2.251, 5.91, 10.45], [0.512, 4.755, 4.651], [8.352, 1.102, 1.35], [6.928, 8.387, 8.753], [1.25, 10.269, 2.409], [1.708, 7.396, 5.984], [4.944, 0.899, 5.955], [9.281, 0.449, 4.538], [7.495, 7.908, 1.278], [0.294, 4.425, 1.375], [6.136, 6.142, 6.53]], "Zn": [[3.296, 3.001, 9.336], [7.293, 7.191, 10.217], [1.891, 0.405, 0.686], [2.319, 8.557, 2.11]]}}, "run_times": ["melt and quench on the learned potential PET-MAD-S 1.6 (with VASP's single points, to correct its pressure), 6 runs (98 to 103 atoms): 3,128 to 4,544 s each on 16 vCPUs (AMD EPYC).", "r²SCAN+rVV10 relaxation in VASP, 6 runs (98 to 103 atoms): 1,105 to 4,622 s each on 16 vCPUs (AMD EPYC).", "r²SCAN response to a field in VASP, 4 runs (98 to 103 atoms): 1,813 to 3,137 s each on 16 vCPUs (AMD EPYC, Intel Xeon).", "r²SCAN+rVV10 force constants in VASP, 4 runs (98 to 103 atoms): 1,413 to 2,549 s each on 16 vCPUs (AMD EPYC, Intel Xeon).", "r²SCAN+rVV10 elastic constants in VASP, 6 runs (98 to 103 atoms): 2,590 to 4,509 s each on 16 vCPUs (AMD EPYC).", "HSE06 levels in VASP, 4 runs (98 to 103 atoms): 380 to 962 s each on 16 vCPUs (AMD EPYC).", "r²SCAN optical spectrum in VASP, 4 runs (98 to 103 atoms): 1,164 to 2,980 s each on 16 vCPUs (AMD EPYC, Intel Xeon)."]}